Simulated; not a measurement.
{"formula": "ZnIn2S4", "space_group": "P-3m1", "property": "refractive index and optical absorption", "method": {"name": "r²SCAN+rVV10 by independent particles, moved to HSE06's gap, without excitons, local fields, phonons or spin–orbit coupling", "program": "dft", "known_error": "In our tests on 54 crystals with direct gaps over 1.2 eV, it missed the refractive index measured below the gap by 3% on average, while Abbe numbers were about a quarter too high, and absorption near the edge was often only half the measured."}, "notes": ["Local fields would lower the index and the absorption most for light polarised perpendicular to its layers. In our tests on four layered semiconductors, that index less the one within the layers was 0.2 to 0.6 too high, so a large birefringence may be half the real one, and a small one many times too small or of the wrong sign.", "The onsets share the error of HSE06's gap. In our tests on 150 semiconductors to which it gave 1 to 4 eV, HSE06 missed the measured gap by 0.3 eV on average, and was up to about 1 eV too narrow in ionic ones."], "caution": "Some of these results are doubtful; see the notes after them.", "structure": {"cell": {"a": 3.883, "c": 24.776}, "sites": [["Zn", "2d", "1/3", "2/3", 0.0421], ["In", "2c", 0, 0, 0.2316], ["In", "2d", "1/3", "2/3", 0.6068], ["S", "2d", "1/3", "2/3", 0.1835], ["S", "2d", "1/3", "2/3", 0.4388], ["S", "2d", "1/3", "2/3", 0.703], ["S", "2d", "1/3", "2/3", 0.9384]], "relaxed_in": "r²SCAN+rVV10", "starting_structure": "a calculated one from the Materials Project"}, "values": {"refractive_index_at_long_wavelengths": 2.5, "electronic_permittivity": 6.25, "refractive_index_at_589_nm": 2.61, "refractive_index_at_589_nm_by_polarisation": {"across c": 2.59, "along c": 2.66}, "birefringence_at_long_wavelengths": 0.152, "birefringence_at_589_nm": 0.074, "abbe_number": null, "onset_of_direct_absorption_at_1_per_μm_eV": 1.23, "onset_above_band_gap_eV": 0.22, "onset_of_direct_absorption_at_10_per_μm_eV": 3.18, "direct_absorption_at_589_nm_per_μm": 1.3, "efficiency_of_an_ideal_solar_cell_0.5_μm_thick_by_direct_absorption_percent": 21.5}, "measured": ["Measured on ZnIn2S4 (layered): electronic permittivity 6 (in the basal plane, 300 K, infrared).", "Measured on ZnIn2S4 (phase not stated): electronic permittivity 6 (in the basal plane, 300 K, uniaxial (non-spinel) modification, infrared).", "Measured on ZnIn2S4 (R3m): refractive index 2.5 (single crystal, at 480 nm, interference fringes at 10 micrometre wavelength)."], "ground_state": {"method": "r²SCAN+rVV10", "program": "dft", "energy_above_hull_meV_per_atom": 83, "magnetic_order": "none"}, "notes_on_the_results": {"notes": ["Every transition is moved up by 0.52 eV, which makes the least direct gap 1.05 eV, as in HSE06. The band gap in HSE06 is 1.01 eV, and without phonons nothing is absorbed between the two.", "The transition across r²SCAN+rVV10's least direct gap, at Γ, is weak: its Kane energy 2|p|²/m is 0.16 eV, as a mean over polarisations (0.24 across c and 0.00 along c). That is summed over the 2 transitions within about 0.03 eV of the lowest. The first transition at that point whose mean Kane energy is 1 eV or more lies 0.17 eV higher.", "Some polarisation reaches 1 per μm at 1.21 eV, and at 1.44 eV all of them do, a spread of 0.24 eV. By axis, it is first reached at 1.44 eV across c and 1.21 eV along c.", "Up to 8 eV, the mean ε₂, smoothed, has peaks of 0.75 at 1.4 eV, 7.9 at 5.7 eV, 11 at 6.5 eV and 9.5 at 7.2 eV.", "Light of 589 nm lies above the direct gap, so the index there is the real part of a complex one, which we haven't tested and which can change fast with the wavelength. The mean index rises by 0.1634 from 656 to 486 nm, for an Abbe number of 9.9, which doesn't count, since the crystal absorbs at or near those wavelengths.", "Sunlight (AM1.5G) offers 47.9 mA/cm² above the band gap of 1.01 eV, of which a film 500 nm thick on a mirror, with no reflection at its front, absorbs 33.0. With only the radiative loss of a perfect absorber with that gap, a film's efficiency would be 21.5%.", "The remaining notes are on the crystal's structure and ground state.", "The crystal's relaxation moved far from the starting structure.", "The crystal lies 83 meV per atom above another structure of this formula, one from the Materials Project in space group Fd-3m.", "At its size, the gap in r²SCAN+rVV10 is typically 20 to 40% too narrow, by our tests, and can be under half the real one."]}, "run_times": {"this_property": ["HSE06 single point with band energies (14 atoms, 98 k-points, bands at 1 k-point): 50 s on 16 vCPUs (AMD EPYC).", "r²SCAN+rVV10 single point with independent-particle optics, 2 runs (14 atoms, 144 k-points): 57 s (1 k-point for the optics, 21 empty bands) and 10 min (61 empty bands) on 4 vCPUs (AMD EPYC).", "Together these used 57 vCPU-minutes."]}}